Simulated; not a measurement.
{"formula": "RbBa2PuO6", "space_group": "P2_1/c", "property": "magnetic ground state among collinear orders", "method": {"name": "r²SCAN+U (U = 1 eV on Pu)", "program": "dft", "known_error": "Our tests don't give its error for the magnetic order of a compound of Np or Pu, and it can choose the wrong order, or give one to a crystal that really has none."}, "notes": ["The moments are spins alone, and a site's is that within a sphere whose radius is about 0.4 of its atom's shortest bond.", "A label such as O1 counts that element's sites, in the structure's order.", "The values with spin–orbit coupling rest on a further run, with no atom moved and the spins started along c. All the others leave it out. A small change in an actinide's spin doesn't show that the coupling matters little.", "The moments on plutonium are the spins alone, without the orbital moment, which opposes the spin and is usually as large or larger. The real moments on plutonium, and their order, may be quite different, or they may vanish.", "With spin–orbit coupling a gap in r²SCAN+U is usually too narrow, so it needn't be nearer the real one than the gap without."], "caution": "Some of these results are doubtful; see the notes after them.", "values": {"magnetic_order": "ferromagnetic", "kind_of_order_is_decided_in_this_method": false, "net_moment_μB_per_formula_unit": 1.0, "magnetisation_T": 0.063, "site_moments_μB": {"Pu": 1.25, "O1": -0.08, "O2": -0.08, "O3": -0.08}, "with_spin_orbit": {"sizes_of_spin_moments_μB": {"Pu": 1.14}, "net_spin_moment_μB_per_formula_unit": 0.97}, "without_it_on_the_same_k_points": {"sizes_of_spin_moments_μB": {"Pu": 1.25}, "net_spin_moment_μB_per_formula_unit": 1.0}, "list_of_orders": [{"order": "spins opposed in none of the Pu–Pu pairs at 6.26 Å, half at 6.34 Å and all at 6.63 Å", "energy_meV_per_magnetic_atom": -0.1}, {"order": "spins opposed in all of the Pu–Pu pairs at 6.26 Å, none at 6.34 Å and none at 6.63 Å", "energy_meV_per_magnetic_atom": -0.1}, {"order": "parallel spins", "energy_meV_per_magnetic_atom": 0}, {"order": "spins opposed in all of the Pu–Pu pairs at 6.26 Å, half at 6.34 Å and none at 6.63 Å", "energy_meV_per_magnetic_atom": 0.0}]}, "structure": {"cell": {"a": 6.255, "b": 6.625, "c": 10.82, "beta": 124.27}, "sites": [["Rb", "2a", 0, 0, 0], ["Ba", "4e", 0.2255, 0.0464, 0.7405], ["Pu", "2d", 0.5, 0, 0.5], ["O", "4e", 0.2018, 0.1612, 0.4637], ["O", "4e", 0.2577, 0.74, 0.91], ["O", "4e", 0.4159, 0.0789, 0.2981]], "relaxed_in": "r²SCAN+U (U = 1 eV on Pu)", "starting_structure": "a calculated one from the Alexandria database"}, "ground_state": {"method": "r²SCAN+U", "program": "dft", "energy_above_hull_meV_per_atom": 0}, "notes_on_the_results": {"notes": ["By their coarse meshes of k-points, the list's energies can be several meV off.", "The lowest orders that were compared lie within 1 meV per magnetic atom of each other, so in this method the crystal would order only below about 10 K, if at all, unless other pairs of spins couple more strongly.", "The magnetic order is undecided, since the lowest states are too close to rank with confidence. One of them has opposed spins and no net moment, and the values are for another.", "No state is clearly lower than this one, of those found from nine collinear starts. The list's distances and energies, per Pu, are from rougher runs with fewer k-points, on the structure relaxed from parallel spins. With the full k-points, and relaxed only where that promised a gain, the best other state lies 0.1 meV per Pu lower. That is so slight that parallel spins are shown by convention. The gap depends on the order: in r²SCAN+U and on the same k-points, another state, with opposed spins and no net moment, has a gap that is 0.06 eV wider. The list leaves out further states, from 0.0 up.", "The electrons with a U may settle in several states, and this is the lowest that a search found in this cell."]}}